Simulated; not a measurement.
{"subject": "A step of wet etching: the Hf–O bond of Hf(OH)₃–OAl(OH)₂(H₂O), attacked in water by OH⁻, with 3 further water molecules", "context": "The cluster is a free molecule that stands for one site of doped or mixed HfO₂, with no lattice to hold it. A metal starts with at most four neighbours here, fewer than it has in many solids, and so may react far more easily than its film. Its levels include its uptake of water, which is taken to be fast, so they aren't like for like with a nonmetal's. It can take up only the case's own few waters, which it shares with any second metal, so it may still have too few. The etchant is met in TMAH, KOH and ammonia baths. Clusters and etchants are crossed systematically, so this needn't be a workable etch, and one step's rate isn't a film's etch rate.", "cluster_smiles": "[OH][Al]([OH])(<-[OH2])[O:2][Hf:1]([OH])([OH])[OH]", "etchant_smiles": "[OH-:3]", "numbered_atoms": "1 is the centre, 2 leaves it, and 3 or an atom like it attacks. Protons on N, O, S and halogens are free to move, so the names are of the starting forms.", "total_charge": -1, "method": {"search": "A learned potential (OrbMol-v2), with a correction for the solvent that we fitted to DFT, searched at random for the complexes, intermediates and saddles, with protons passing directly or by way of the other molecules. It kept only paths on which the named etchant breaks the named bond, though a water may bind the centre too, and which leave the cluster's other bonds whole. So an attack by another of the molecules, on another bond or on a capping group may be faster. It also left out structures with a further bridge to a metal, which can be much lower. Most of that search ran on a quicker network that we taught to copy the potential, which then refined the lowest. A second search tried more of the waters on each metal, and other ways of sharing them and their protons, at the minima and saddles of the likelier paths, and a third did so again at those that then seemed to decide the barrier. DFT converged those that seemed clearly lower, and ωB97M-V chose among them. B3LYP-D4 binds each of a metal's ligands about 10 kJ/mol more weakly than ωB97M-V. That, and its liking for H₃O⁺, were then allowed for in choosing those forms, the paths and the side wells. All structures are closed shells, so no path by way of radicals, or of the solid's own electrons and holes, was searched.", "structures_and_vibrations": "B3LYP-D4 in PySCF, in a C-PCM continuum of water with SMD's radii (but at least 2 Å for metals), then converged the lowest candidates, followed each saddle downhill to both its ends by relaxations in short steps, and gave the vibrations, by differences of its forces. Its basis is def2-SVP on H to F, and def2-TZVP on heavier atoms without the main groups' f functions, with diffuse functions on N, chalcogens and halogens. Every structure, vibration and energy here is from DFT or beyond. ", "energies": "Final energies are single points by PySCF, in the def2-TZVPD basis with density fitting, in SMD's continuum of water at 25 °C, with SMD18's radii for Br and I and at least 2 Å for each metal. Elements past Kr have def2's scalar-relativistic core potentials, and there is no other relativity, no spin–orbit coupling and no counterpoise correction. The second continuum is C-PCM, with 1.2 times the van der Waals radii (1.32 Å for H, and at least 2.4 Å for metals) and no surface tensions. The values in a vacuum are on the same structures. There most ions with two or more negative charges don't bind their last electrons, which only the basis holds in. CCSD(T) is a composite estimate of its basis limit in a vacuum, with ωB97M-V's solvation energy added: Hartree–Fock in quadruple zeta, MP2's correlation extrapolated from triple and quadruple zeta (both by PySCF), and Psi4's DLPNO-CCSD(T) less its local MP2 in triple zeta, with its normal cut-offs, but for a tight one on pairs and looser ones on triples. The bases are jun-cc-pV(n+d)Z for H, B to F and Al to Cl, cc-pwCVnZ for the d block, and aug-cc-pwCVnZ less its highest diffuse shell for the heavier p block, with core potentials from Cu on. The d block's outer cores and the heavier p block's d shells are correlated, and other cores are frozen. On 14 small reactions of ours, the local approximation was 0.014 eV (0.6% of their mean size) from canonical CCSD(T) on average, and at most 0.04 eV (3%), and bound every complex a little too weakly.", "charges_and_bond_orders": "Charges, Wiberg's bond orders (both in intrinsic atomic orbitals) and frontier levels are ωB97M-V's in SMD. Atoms are numbered by their lines in that point's own structure, and angles are in degrees.", "free_energies": "A free energy adds to each method's energy the zero-point and thermal terms of a rigid rotor and harmonic oscillator, with Grimme's free-rotor entropy for soft modes, at 1 mol/L. Each state is the lowest arrangement that was found for it, with no symmetry number or entropy of conformers, so values are for one bond. Changes of conformer and of hydrogen bonds, the moves of protons away from an intermediate's centre or within the reactants' and products' complexes, and a metal's uptake of water are all taken to be fast.", "barriers_and_rates": "The barrier is the largest rise in free energy along the path, from the separate reactants, their complex, or any intermediate that is reached before that rise's top. B3LYP-D4, with estimated thermal terms, judges which minima off the path are so reached. But where such a minimum seemed deep enough to raise the barrier, and its way in lay within about 30 kJ/mol of that top, ωB97M-V at 25 °C settles it for all methods. Every method's barrier is along the path that is lowest by ωB97M-V, which needn't be its own lowest. Rates are Eyring's, with no tunnelling or recrossing. The continuum is that of pure water at 25 °C at every temperature, which is a rough stand-in for a hot or concentrated bath, and its own entropy is counted in the energy. Bringing molecules together costs a gas's entropy here, so a barrier from the separate reactants probably grows too fast with temperature, by roughly 15 kJ/mol in 100 K, and these rates give no reliable activation energy."}, "known_errors": "These calculations missed their check against measurements, in every method. On 31 measured rates of molecules in water, ωB97M-V's barriers are 13 kJ/mol (17%) off on average, which is over a hundredfold in rate. It orders 49 of 53 clearly different pairs of molecules' rates rightly, but its differences are about as far off as the measured ones are large. Against 19 etch rates of Si, Ge and their compounds, each taken as one site's barrier, it's 27 kJ/mol (30%) off, and orders only 16 of 21 clear pairs rightly, so it doesn't predict selectivities. Its 22 activation energies are 30 kJ/mol (51%) too low on average. No molecule tested an oxidation, fluoride's attack on Si, or any bond of Si or Ge but Si–O, and nothing tested HfO₂, ZrO₂, a low-k film or any III–V compound but AlN. For metals, ωB97M-V's barriers are 15 kJ/mol (29%) too low on average for eight exchanges on dissolved Al and Ga. Against nine etch rates of metals' oxides they are 44 (54%) too low, and order only 8 of 14 clear pairs rightly. Water's own path also runs in such a bath, so a barrier above water's doesn't mean that this etchant slows the step. In our own tests, three new searches in place of the one, with an earlier and less thorough way of following them up, moved 102 barriers by 4 kJ/mol (6%) on average, 13 of them by over 10, and by at most 26. Converging and vibrating the structures again in a triple-zeta basis on every atom moved 21 smaller cases' barriers by 1.2 kJ/mol (1.4%) on average, and by at most 4. The forces leave out the grid's response. Adding it, on a finer grid, moved 34 structures' free energies by 0.3 kJ/mol on average (0.4% of a typical barrier), and by at most 3.", "separate_reactants": {"about": "The zero of every level is the cluster alone at 1 mol/L, and the etchant together with its waters at 1 mol/L, each in the continuum. Its metal has taken up no more water there, so the other levels include any that it then binds.", "cluster": {"centre": "Hf6", "centre's_charge": 1.89, "centre's_neighbours": [{"atoms": "Hf6–O5", "group": "O(Al), which leaves", "length_ang": 1.938, "bond_order": 1.0, "charge": -0.97, "hydrogen_bonds_accepted": 0}, {"atoms": "Hf6–O7", "group": "OH", "length_ang": 2.0, "bond_order": 0.85, "charge": -0.88, "hydrogen_bonds_accepted": 0, "angle_from_the_leaving_atom": 112}, {"atoms": "Hf6–O8", "group": "OH", "length_ang": 2.037, "bond_order": 0.72, "charge": -0.85, "hydrogen_bonds_accepted": 1, "angle_from_the_leaving_atom": 97}, {"atoms": "Hf6–O9", "group": "OH", "length_ang": 1.994, "bond_order": 0.88, "charge": -0.87, "hydrogen_bonds_accepted": 0, "angle_from_the_leaving_atom": 113}], "highest_filled_eV": -10.752, "lowest_empty_eV": 0.445}, "etchant_with_its_waters": {"molecules": "OH⁻ + 3 H₂O", "highest_filled_eV": -9.85}}, "mechanism": "hydrolysis, in which the metal's uptake of water isn't counted as a step of its own", "lowest_path_found": [{"point": "the reactants' complex", "molecules": "AlHfH₁₀O₉⁻ + 2 H₂O", "free_energy_at_25_C_kJ_per_mol": {"ωB97M-V": -111.8, "PBE0-D3(BJ)": -92.1, "r²SCAN-D4": -104.8, "LC-ωPBE-D3(BJ)": -102.2, "ωB97M-V in C-PCM": -147.0}, "energy_without_thermal_terms_by_ωB97M-V_kJ_per_mol": -198.9, "centre": "Hf6", "centre's_charge": 1.72, "centre's_neighbours": [{"atoms": "Hf6–O5", "group": "OH(Al), which leaves", "length_ang": 2.239, "bond_order": 0.39, "charge": -0.86, "hydrogen_bonds_accepted": 0}, {"atoms": "Hf6–O7", "group": "OH₂", "length_ang": 2.319, "bond_order": 0.32, "charge": -0.73, "hydrogen_bonds_accepted": 0, "angle_from_the_leaving_atom": 80}, {"atoms": "Hf6–O8", "group": "OH", "length_ang": 2.032, "bond_order": 0.79, "charge": -0.9, "hydrogen_bonds_accepted": 0, "angle_from_the_leaving_atom": 88}, {"atoms": "Hf6–O9", "group": "OH", "length_ang": 2.076, "bond_order": 0.68, "charge": -0.88, "hydrogen_bonds_accepted": 1, "angle_from_the_leaving_atom": 92}, {"atoms": "Hf6–O10", "group": "OH", "length_ang": 2.041, "bond_order": 0.79, "charge": -0.9, "hydrogen_bonds_accepted": 0, "angle_from_the_leaving_atom": 171}, {"atoms": "Hf6–O11", "group": "OH", "length_ang": 2.092, "bond_order": 0.65, "charge": -0.89, "hydrogen_bonds_accepted": 1, "angle_from_the_leaving_atom": 88}]}, {"point": "saddle 1", "what": "Between the two ends of its descents, Hf6–O5 breaks.", "unstable_mode_per_cm": "83i", "that_mode_mostly_changes": ["O5–Hf6"], "free_energy_at_25_C_kJ_per_mol": {"ωB97M-V": -68.6, "PBE0-D3(BJ)": -45.5, "r²SCAN-D4": -64.6, "LC-ωPBE-D3(BJ)": -56.2, "ωB97M-V in C-PCM": -107.9}, "energy_without_thermal_terms_by_ωB97M-V_kJ_per_mol": -159.6, "centre": "Hf6", "centre's_charge": 1.69, "centre's_neighbours": [{"atoms": "Hf6–O5", "group": "OH(Al), which leaves", "length_ang": 2.855, "bond_order": 0.13, "charge": -0.91, "hydrogen_bonds_accepted": 1}, {"atoms": "Hf6–O7", "group": "OH₂", "length_ang": 2.378, "bond_order": 0.28, "charge": -0.74, "hydrogen_bonds_accepted": 0, "angle_from_the_leaving_atom": 57}, {"atoms": "Hf6–O8", "group": "OH₂", "length_ang": 2.315, "bond_order": 0.32, "charge": -0.72, "hydrogen_bonds_accepted": 0, "angle_from_the_leaving_atom": 68}, {"atoms": "Hf6–O9", "group": "OH", "length_ang": 2.028, "bond_order": 0.79, "charge": -0.91, "hydrogen_bonds_accepted": 0, "angle_from_the_leaving_atom": 77}, {"atoms": "Hf6–O10", "group": "OH", "length_ang": 2.047, "bond_order": 0.78, "charge": -0.9, "hydrogen_bonds_accepted": 0, "angle_from_the_leaving_atom": 133}, {"atoms": "Hf6–O11", "group": "OH", "length_ang": 2.101, "bond_order": 0.61, "charge": -0.89, "hydrogen_bonds_accepted": 1, "angle_from_the_leaving_atom": 76}, {"atoms": "Hf6–O13", "group": "OH", "length_ang": 2.056, "bond_order": 0.76, "charge": -0.9, "hydrogen_bonds_accepted": 0, "angle_from_the_leaving_atom": 142}]}, {"point": "the products' complex", "molecules": "HfH₈O₆ + AlH₄O₄⁻ + H₂O", "free_energy_at_25_C_kJ_per_mol": {"ωB97M-V": -104.2, "PBE0-D3(BJ)": -86.3, "r²SCAN-D4": -99.3, "LC-ωPBE-D3(BJ)": -95.4, "ωB97M-V in C-PCM": -147.4}, "energy_without_thermal_terms_by_ωB97M-V_kJ_per_mol": -181.2, "centre": "Hf6", "centre's_charge": 1.67, "centre's_neighbours": [{"atoms": "Hf6–O5", "group": "OH(Al), which leaves", "length_ang": 4.273, "bond_order": 0, "charge": -0.93, "hydrogen_bonds_accepted": 1}, {"atoms": "Hf6–O7", "group": "OH₂", "length_ang": 2.282, "bond_order": 0.35, "charge": -0.74, "hydrogen_bonds_accepted": 0}, {"atoms": "Hf6–O8", "group": "OH", "length_ang": 2.112, "bond_order": 0.59, "charge": -0.9, "hydrogen_bonds_accepted": 1}, {"atoms": "Hf6–O9", "group": "OH", "length_ang": 2.039, "bond_order": 0.78, "charge": -0.9, "hydrogen_bonds_accepted": 0}, {"atoms": "Hf6–O10", "group": "OH", "length_ang": 2.034, "bond_order": 0.79, "charge": -0.9, "hydrogen_bonds_accepted": 0}, {"atoms": "Hf6–O11", "group": "OH₂", "length_ang": 2.31, "bond_order": 0.32, "charge": -0.73, "hydrogen_bonds_accepted": 0}, {"atoms": "Hf6–O13", "group": "OH", "length_ang": 2.007, "bond_order": 0.86, "charge": -0.89, "hydrogen_bonds_accepted": 0}]}], "barrier": {"at_25_C_kJ_per_mol": {"ωB97M-V": 43.2, "PBE0-D3(BJ)": 46.6, "r²SCAN-D4": 40.2, "LC-ωPBE-D3(BJ)": 46.1, "ωB97M-V in C-PCM": 39.1}, "range_over_the_methods_kJ_per_mol": 7.5, "that_range_as_percent_of_ωB97M-V's_barrier": 17, "by_ωB97M-V_it_runs": "from the reactants' complex to saddle 1", "its_parts_by_ωB97M-V_kJ_per_mol": {"energy_in_a_vacuum": 77.0, "the_continuum": -37.7, "zero_point_energy": 0.2, "thermal_enthalpy": -3.1, "minus_T_times_entropy": 6.9}, "the_same_rise_by_the_structures'_B3LYP-D4_kJ_per_mol": 50.7}, "rates": [{"celsius": 25, "barrier_by_ωB97M-V_kJ_per_mol": 43.2, "log10_of_the_rate_per_second_with_1_mol_per_L_of_etchant": {"ωB97M-V": 5.2, "PBE0-D3(BJ)": 4.6, "r²SCAN-D4": 5.8, "LC-ωPBE-D3(BJ)": 4.7, "ωB97M-V in C-PCM": 5.9}}, {"celsius": 80, "barrier_by_ωB97M-V_kJ_per_mol": 44.2, "log10_of_the_rate_per_second_with_1_mol_per_L_of_etchant": {"ωB97M-V": 6.3, "PBE0-D3(BJ)": 5.8, "r²SCAN-D4": 6.8, "LC-ωPBE-D3(BJ)": 5.9, "ωB97M-V in C-PCM": 6.9}}], "net_reaction": {"about": "That bond's reaction with the neutral reagent, between separate molecules in the continuum with no explicit water, each at 1 mol/L but for water, which is pure. Against eight measured equilibria, ωB97M-V's net reactions are 28 kJ/mol (109%) too favourable for the four in which HF replaces a borate's OH, and 6 (47%) off on average for the rest.", "smiles": "O + [OH][Al]([OH])(<-[OH2])[O][Hf]([OH])([OH])[OH] >> [OH][Al]([OH])([OH])<-[OH2] + [OH][Hf]([OH])([OH])[OH]", "free_energy_at_25_C_kJ_per_mol": {"ωB97M-V": 12.1, "PBE0-D3(BJ)": 16.4, "r²SCAN-D4": 16.1, "LC-ωPBE-D3(BJ)": 14.0, "CCSD(T)": 16.6, "ωB97M-V in C-PCM": 16.5}, "energy_without_thermal_terms_by_ωB97M-V_kJ_per_mol": 45.6}, "starts_in_the_search": 11911, "series": ["Hf(OH)₃ bound to a metal through O, in which what changes is the group that leaves", "Hf(OH)₃–OAl(OH)₂(H₂O) with each etchant"], "structures_ang": {"the separate cluster": ["O 2.698 0.356 -1.581", "Al 1.727 -0.053 -0.193", "O 2.852 -0.376 1.098", "O 0.810 -1.656 -0.574", "O 0.384 1.002 0.155", "Hf -1.538 0.841 0.334", "O -2.172 1.316 2.171", "O -1.667 -1.161 -0.019", "O -2.551 1.941 -0.985", "H 2.243 0.613 -2.394", "H 2.494 -0.584 1.971", "H 1.171 -2.514 -0.299", "H -0.192 -1.636 -0.383", "H -1.669 1.182 2.987", "H -2.398 -1.590 -0.488", "H -2.192 2.319 -1.800"], "the reactants' complex": ["O 0.979 1.203 -3.323", "Al 0.424 0.097 -2.088", "O 1.111 -1.498 -2.373", "O -1.330 -0.097 -1.918", "O 0.846 0.738 -0.452", "Hf 0.236 0.366 1.669", "O -1.190 -1.092 0.563", "O 1.622 1.746 2.220", "O -1.347 1.701 1.519", "O -0.482 -0.224 3.486", "O 1.588 -1.230 1.686", "O 0.638 -3.012 -0.117", "O -2.343 2.307 -0.957", "H 0.724 2.133 -3.245", "H 2.032 -1.551 -2.662", "H -1.809 -0.597 -2.593", "H -0.690 -1.921 0.344", "H -1.446 -0.737 -0.333", "H 1.389 2.677 2.335", "H -2.128 1.631 2.085", "H 1.573 1.379 -0.457", "H -0.100 -0.967 3.972", "H 1.806 -1.681 2.514", "H 0.839 -2.554 -0.971", "H 1.119 -2.463 0.556", "H -1.994 2.160 -0.042", "H -2.068 1.483 -1.417"], "saddle 1": ["O -0.602 1.518 -2.254", "Al -1.072 -0.197 -2.185", "O -0.987 -0.976 -3.759", "O -2.665 -0.481 -1.485", "O 0.028 -0.851 -0.961", "Hf -0.027 0.285 1.658", "O -0.427 -2.021 1.238", "O 0.567 1.842 0.051", "O -1.956 0.446 1.055", "O -0.258 -0.537 3.519", "O 1.988 -0.249 1.392", "O 2.820 -0.646 -1.085", "O 0.138 2.085 2.637", "H -1.215 2.174 -2.610", "H -0.234 -0.758 -4.324", "H -3.441 -0.143 -1.949", "H 0.275 -2.609 1.556", "H -0.271 -1.893 0.255", "H 0.475 2.744 0.391", "H -2.334 0.126 0.209", "H 0.988 -0.840 -1.159", "H -0.112 -0.011 4.316", "H 2.328 -0.935 1.984", "H 3.273 -1.501 -1.128", "H 2.606 -0.511 -0.113", "H 0.021 2.128 3.595", "H 0.098 1.810 -0.845"], "the products' complex": ["O -2.142 -1.470 3.873", "Al -1.334 -0.668 2.534", "O -0.664 0.855 3.131", "O -0.114 -1.695 1.751", "O -2.388 -0.258 1.165", "Hf 0.888 1.343 -1.064", "O 1.260 -0.760 -0.260", "O 0.885 0.220 -2.852", "O 0.255 3.063 -1.957", "O 2.865 1.819 -1.104", "O -1.321 0.668 -1.010", "O 1.128 -2.361 -2.500", "O 0.602 1.841 0.859", "H -2.481 -2.362 3.719", "H -0.085 0.819 3.904", "H 0.469 -2.205 2.331", "H 0.734 -1.107 0.531", "H 1.264 -1.479 -0.935", "H 0.736 0.676 -3.691", "H -0.680 3.288 -2.059", "H -3.182 0.259 1.361", "H 3.400 1.691 -1.899", "H -1.737 0.303 -0.158", "H 1.990 -2.666 -2.820", "H 1.047 -1.411 -2.814", "H -1.584 0.071 -1.727", "H 0.188 1.525 1.691"]}, "run_times": ["search by a learned potential (OrbMol-v2) plus a model of solvation (27 atoms): 1,063 s on 32 vCPUs (AMD EPYC).", "convergence of saddles, with the descents to their ends, by B3LYP-D4 in C-PCM water, in PySCF, 2 runs (27 atoms): 482 to 854 s each on 16 vCPUs (AMD EPYC).", "relaxation of the lowest candidates by B3LYP-D4 in C-PCM water, in PySCF, 2 runs (27 atoms): 467 to 513 s each on 16 vCPUs (AMD EPYC, Intel Xeon).", "search by a learned potential (OrbMol-v2) plus a model of solvation, 5 runs (11 to 27 atoms): 147 to 937 s each on 16 vCPUs (AMD EPYC, Intel Xeon).", "vibrations by B3LYP-D4 in C-PCM water, in PySCF, 4 runs (27 atoms): 574 to 852 s each on 32 vCPUs (AMD EPYC, Intel Xeon).", "def2-TZVPD single points in PySCF, in four functionals in SMD water, and in ωB97M-V also in C-PCM and a vacuum, 4 runs (27 atoms): 807 to 1,222 s each on 8 vCPUs (AMD EPYC).", "relaxation of the lowest candidates by B3LYP-D4 in C-PCM water, in PySCF (16 atoms): 334 s on 8 vCPUs (AMD EPYC).", "vibrations by B3LYP-D4 in C-PCM water, in PySCF (16 atoms): 276 s on 16 vCPUs (Intel Xeon).", "relaxation of the lowest candidates by B3LYP-D4 in C-PCM water, in PySCF, 4 runs (3 to 11 atoms): 17 to 189 s each on 4 vCPUs (AMD EPYC).", "vibrations by B3LYP-D4 in C-PCM water, in PySCF, 4 runs (3 to 11 atoms): 7 to 184 s each on 4 vCPUs (AMD EPYC).", "search by a learned potential (OrbMol-v2) plus a model of solvation, 3 runs (3 to 10 atoms): 10 to 290 s each on 4 vCPUs (AMD EPYC).", "def2-TZVPD single points in PySCF, in four functionals in SMD water, and in ωB97M-V also in C-PCM and a vacuum, 5 runs (3 to 16 atoms): 18 to 595 s each on 4 vCPUs (AMD EPYC)."]}